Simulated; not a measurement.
{"fragment": "CO", "formula": "CO", "covered_by": "C*, 6 in the cell, or 5.6 a nm²", "face": "RuAl(100)", "about": "Part of a network of reactions for the thermal atomic layer deposition of RuAl on itself. The slab was cut from the crystal at rev-vdW-DF2's lattice (a = 2.993 Å), and is 8.8 Å thick, with its lowest 57% of atoms held and Al outermost. In rev-vdW-DF2 it had the lowest surface energy of 8 endings of 5 low-index faces that aren't polar, each in its smallest cell, at chemical potentials midway between those of the film's equilibria with its two neighbouring solids. In rev-vdW-DF2's tests of this slab with Cl, CO and an adatom, a finer k-mesh than the energies' moved an energy of adsorption by up to 0.02 eV (0.9%), a wider cell (where the site was the same) by 0.02 eV (0.9%), and more held layers by 0.02 eV (1.2%), where the percentages are of those energies' mean size.", "method": "Plane-wave PAW DFT in our DFT code. rev-vdW-DF2 made the structures and vibrations, from starts that learned potentials proposed, and r²SCAN+rVV10, optB88-vdW and RPBE are single points on those structures. optB88-vdW is close kin to rev-vdW-DF2, so their agreement shows little. RPBE has no dispersion, so it binds large fragments too weakly, to the slab and to each other. A star marks what is adsorbed. Energies are electronic, with no zero-point energy unless they say so. PET-MAD ran with D3 dispersion. The slab is Al48Ru36, with its lowest 48 atoms held, in a cell of 1.07 nm² by 25 Å, with a dipole correction. Its k-mesh is 2×2 shifted for structures and 3×3 for energies, which are extrapolated from a Gaussian smearing of 0.2 eV. Each energy had a search for lower electronic states. rev-vdW-DF2's also tested for a magnet, and the other methods have spin only where it found one. In a bond or a structure the slab's atoms are marked (s) and the layer's (l), and z is from the slab's highest atom under the layer alone. Atoms count as bonded within 1.22 times the sum of their covalent radii plus 0.1 Å, and hollows of different stacking aren't told apart. Wavenumbers are with the slab held still, so by the reduced mass the stretch of a bond to one of its atoms is too low, by up to about half where that atom is much the lighter. The layer is held still too, so the stretch of a heavy atom's bond to one of its light atoms can be several times too low. The layer's copies are spectators, and whatever the equation names is added to them. Every structure has that same count, which stay whole on the slab but are arranged anew, and its energy is taken against the layer alone, as its own search arranged it, which needn't be the lowest way. What is added can squeeze the spectators into the rest of a small cell, which can cost more than on a wide face at this coverage. Only a metal atom that is added, bare or in a complex, may bond to spectators, and not if one of its ligands is their like. Any other bond to one counts as another species, and so as another step. Whether such a layer would form, or last at a process's temperature, isn't tested here.", "the_layer_alone_in_rev-vdW-DF2": {"copies_by_their_bonds": {"C to 4 Al and 1 Ru": 4, "C to 2 Al and 2 Ru": 2}, "copies_under_a_slab_atom": 2, "it_rebuilds_the_face": "It moves atoms of the slab by up to about 1.1 Å."}, "known_errors": ["Against 9 binding energies of H, O and small molecules on Ru, Rh and Ir, derived from measurements, the mean absolute error was 0.33 eV (29% of the mean size) in rev-vdW-DF2, 0.49 (43%) in r²SCAN+rVV10, 0.33 (29%) in optB88-vdW and 0.29 (25%) in RPBE. In rev-vdW-DF2, all of them were too strong. RPBE's error is mostly that of NH₃ and two alkanes, which it binds too weakly or not at all. In rev-vdW-DF2, 7 differences between them of over 0.2 eV (0.61 on average) were 25% off, and 100% had the right sign. So rev-vdW-DF2 missed our pass mark (0.2 eV and 25%, with differences under 50% off and 85% right in sign). Trends between faces are barely tested. No measured case had a halogen, a precursor or a large ligand, or was on Mo or a compound.", "That check is of clean faces. Among spectators only two values were checked, water's binding among O on Ru and CO's barrier to burning among O on Rh (with 0.44 of a layer, against the measured 0.5), and the mean absolute error was 0.18 eV (20% of the mean size) in rev-vdW-DF2, 0.33 (37%) in r²SCAN+rVV10, 0.18 (21%) in optB88-vdW and 0.27 (30%) in RPBE. These are too few for a pass.", "A lower arrangement may exist. A fragment that is no step's reactant has seldom had such a start.", "Of 161 random states and tops on covered faces, a search twice as long from another seed found one lower by over 0.1 eV for 29 (18%), by 1.12 eV at most, and only a higher one for 25. It found one for 1 of the 2 that had none.", "In 14 random cases with no spin in the narrower cells, VASP's r²SCAN+rVV10 gave the saddles' heights over their two ends within 0.008 eV of this program's on average (1.0% of their mean size), and 0.04 eV at worst."], "search": "The learned potential PET-MAD relaxed 68 starts, and then 32 changes to the lowest. One more had DFT's state on the clean face, held while the spectators settled. Some were set aside, as it bonded to a spectator (4 starts); two spectators came within bonding distance (1 start). Another learned potential relaxed the lowest again. DFT relaxed 3 of the proposed structures.", "reaction": "CO(g) → CO*", "its_energy_eV": {"covered": {"rev-vdW-DF2": -1.08, "r²SCAN+rVV10": -1.25, "optB88-vdW": -1.08, "RPBE": -0.67, "range": "0.58 eV, 57% of their mean size (0.17 eV without RPBE)", "signs": "agree"}, "clean": {"rev-vdW-DF2": -0.86, "r²SCAN+rVV10": -0.86, "optB88-vdW": -0.88, "RPBE": -0.59}}, "rise_from_the_clean_face_eV": {"rev-vdW-DF2": -0.23, "r²SCAN+rVV10": -0.39, "optB88-vdW": -0.21, "RPBE": -0.08, "range": "0.31 eV, 136% of their mean size (0.18 eV without RPBE)", "signs": "agree"}, "in_rev-vdW-DF2": {"bonded": "C to 1 Ru", "bonded_on_the_clean_face": "C to 1 Al", "bonds_to_the_slab_Å": {"C1–Ru(s)": [1.84]}, "own_bonds_Å": {"C1–O2": 1.18}, "bader_charge_e": -0.53, "bader_charges_e": {"C1": 0.59, "O2": -1.12}, "work_function_eV": {"the_layer_alone": 4.41, "with_it": 4.62}, "wavenumbers_cm-1": "78 86 440 444 475 1862", "to_the_nearest_spectators_Å": ["C1–C(l) 4.23", "C1–C(l) 4.23", "C1–C(l) 4.24"], "structure_Å": "C1 0.00 0.00 0.40; O2 0.02 0.02 1.57; Ru(s) -0.02 -0.02 -1.45; C(l) -4.10 -0.94 -0.05; C(l) 0.71 -4.14 -0.05; C(l) 4.11 0.93 -0.05"}, "notes_on_the_results": {"doubts": ["CO*, with the layer, moves an atom of the slab by about 1.15 Å, so it doesn't simply lie on the face as that was cut."]}, "run_times": ["a search for a fragment's layers with the learned potential PET-MAD (98 atoms): 721 s on 16 vCPUs (AMD EPYC).", "anneals by molecular dynamics, and relaxations with a learned potential, and not DFT (90 atoms): 89 s on one shared H100.", "relaxations with a learned potential, and not DFT, 2 runs (90 to 92 atoms): 1 to 2 s each on one shared H100.", "rev-vdW-DF2 relaxation of a slab in our DFT code, 7 runs (90 to 92 atoms): 45 to 262 s each on 16 vCPUs (AMD EPYC, Intel Xeon).", "rev-vdW-DF2 single point on a slab in our DFT code, with a search for lower electronic states, 4 runs (90 to 92 atoms): 26 to 386 s each on 16 vCPUs (AMD EPYC, Intel Xeon).", "a search for a fragment's poses with the learned potential PET-MAD (86 atoms): 110 s on 16 vCPUs (AMD EPYC).", "a search for a fragment's poses among spectators with the learned potential PET-MAD (92 atoms): 292 s on 16 vCPUs (AMD EPYC).", "a search for spectators' places around a held fragment with the learned potential PET-MAD (92 atoms): 191 s on 16 vCPUs (Intel Xeon).", "r²SCAN+rVV10 single point on a slab in our DFT code, with a search for lower electronic states, 2 runs (90 to 92 atoms): 130 to 238 s each on 16 vCPUs (Intel Xeon).", "optB88-vdW single point on a slab in our DFT code, with a search for lower electronic states, 2 runs (90 to 92 atoms): 43 to 95 s each on 16 vCPUs (AMD EPYC, Intel Xeon).", "RPBE single point on a slab in our DFT code, with a search for lower electronic states, 2 runs (90 to 92 atoms): 28 to 56 s each on 16 vCPUs (AMD EPYC, Intel Xeon).", "rev-vdW-DF2 force constants of an adsorbate by finite differences in our DFT code (92 atoms): 591 s on 16 vCPUs (Intel Xeon)."]}